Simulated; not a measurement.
{"formula": "Co2NiCu", "space_group": "R-3m", "property": "optical response and colour of a metal", "method": {"name": "r²SCAN", "program": "dft", "known_error": "In our tests on 21 metals, its reflectance near 633 nm missed the measured one by 4 percentage points in the median, but by 19 to 28 in copper, TiN and AuAl₂, and in an earlier test by 38 in VN."}, "notes": ["The spectrum is that of independent particles, without local fields or spin–orbit coupling. The free electrons' damping isn't calculated, but taken as 0.1 eV. The transitions between bands are smeared by 0.1 eV, and their lifetimes, which would smooth peaks and dips, are left out.", "A reflectance is a flat surface's at normal incidence, and the colour is that of its mirror reflection in daylight. They and ε are means over polarisations. The film is free-standing and has that mean ε, and the sunlight is AM1.5G. The sphere is far smaller than the wavelength, and a value for a range is a mean over photon energy.", "r²SCAN puts the filled d bands of Cu too high, so any transitions from them begin too low, in a true metal by some tenths of an eV. These are the figures of the magnetic order that is given, and can change much with that order. The plasma energy and colour can be far off if the moments are false.", "The lowest plasmon is taken as the first energy at which ε₁ rises through zero with an ε₂ under 2, or under 5 if that zero is sharp. The strongest peak of energy loss can lie far higher. Over 8 eV ε₁ often grazes zero, so the plasmon can be many eV wide, and another zero could have counted. Its energy hasn't been tested against measurement.", "The remaining notes are on the crystal's structure and ground state.", "r²SCAN puts the magnetic metals Cr, Fe and Co too low in energy beside many of their compounds, so one that has been made can seem unstable, most of all where that element is among its competing phases.", "r²SCAN can give a metal moments that are too large, or that the real one lacks, and can choose the wrong order."], "values": {"unscreened_plasma_energy_of_free_electrons_eV": 7.05, "least_unscreened_plasma_energy_over_polarisations_eV": 6.15, "polarisation_of_plasmon_and_onset": "across c", "lowest_plasmon_eV": 11.65, "interband_onset_eV": null, "reflectance_percent": {"450 nm": 60, "550 nm": 63, "633 nm": 66, "650 nm": 66}, "permittivity_at_633_nm": {"ε1": -11, "ε2": 22}, "interband_ε2": {"0.5 eV": 49, "0.75 eV": 28, "1 eV": 27, "1.25 eV": 26, "1.5 eV": 26, "2 eV": 20, "3 eV": 14, "5 eV": 4.3}, "plasmonic_quality_−ε1/ε2_at_633_nm": 0.51, "colour_CIELAB": {"L*": 84, "a*": 1, "b*": 3, "C*": 3}, "sunlight_absorbed_by_an_opaque_piece_percent": 30, "daylight_through_a_10_nm_film_percent": 22, "width_of_hyperbolic_range_eV": 0.0, "absorption_of_a_small_sphere_in_water_um2_per_um3": {"400 to 700 nm": 15, "700 to 1350 nm": 4.1}, "mean_interband_ε2_from_800_to_2500_nm": 29}, "structure": {"cell": {"a": 2.464, "c": 24.881}, "sites": [["Co", "6c", 0, 0, 0.2518], ["Ni", "3a", 0, 0, 0], ["Cu", "3b", 0, 0, 0.5]], "relaxed_in": "r²SCAN", "starting_structure": "a calculated one from the Alexandria database"}, "ground_state": {"method": "r²SCAN", "program": "dft", "energy_above_hull_meV_per_atom": 95, "magnetic_order": "ferromagnetic"}, "notes_on_the_results": {"notes": ["The free electrons' plasma energy is 7.05 eV (7.5 across c and 6.2 along c). The plasmon is given for light polarised across c, where the crystal conducts best. With the transitions between bands, the lowest plasmon lies at 11.65 eV, where that polarisation's ε₁ rises through zero and ε₂, with the free electrons' part, is 1.8.", "Up to 8 eV, the mean ε₂ of the transitions between bands has a local peak of 6.0 at 6.7 eV. For light polarised across c, the ε₂ of the transitions between bands is already over 1 at 0.3 eV, the lowest energy that is looked at, so no onset is given. A clear window, in which it stays under 1 just above the plasmon, is looked for only where the plasmon lies under 5 eV.", "At 633 nm, depending on the polarisation, it reflects 65% across c and 68% along c, a contrast of 3 points.", "The absorption of a small sphere of it in water has no strong, clear peak between 0.5 and 5 eV, but rises to 114 μm² per μm³ by 5 eV. The sphere's plasmon needs ε₁ near −3.5 and a small ε₂.", "From 6.25 eV to 6.65 eV, ε₁ is negative for one polarisation and positive for another. But to count as hyperbolic it has to be larger in size than ε₂ in both, and no such range is 0.05 eV wide. Within that stretch it comes nearest at 6.32 eV, where ε is −0.39 + 4.4i across c and 0.33 + 4.0i along c."]}, "run_times": {"this_property": ["r²SCAN single point with independent-particle optics (4 atoms, 5,400 k-points, 71 bands, k·p interpolation between the k-points, spin-polarised): 1.8 min on 16 vCPUs (Intel Xeon)."]}}